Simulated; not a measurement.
{"film": "amorphous In–Sn oxide (In:Sn = 9:1)", "atoms_in_a_cell": {"In": 54, "Sn": 6, "O": 93}, "method": "Plane-wave PAW calculations in our DFT code, on periodic amorphous cells of 52 to 72 metal atoms, which a learned potential quenched and r²SCAN relaxed. The other methods are single points there, and the nuclei are at rest. DD-PBE0 has 1/ε∞ of exact exchange, and HISS is a double range-separated hybrid. DD-RSH-CAM has Thomas and Fermi's range here, counting any filled outer d shells, which isn't fitted to ε(q) as the published method's is. In the gaps that share is 0.242 and that range 1.28 Å⁻¹, while for ε∞ DD-PBE0's share is 1.11 over r²SCAN's ε∞ of the cell. The structures are from the one k-point (¼, ¼, ¼), and the levels and masses from a 2×2×2 mesh that includes Γ. Permittivities are by perturbation theory, with the field on a shifted 2×2×2 mesh in r²SCAN, and at that one k-point in DD-PBE0, which lowered a hybrid's ε∞ by 1% in a cell of InGaZnO₄. The middle of the smooth cutoff is at 540 eV, or 510 in the hybrids and 570 in TASK, and the ageing's trials were at 330.", "film's_making": "The film is modelled by 6 cubic and periodic cells of 153 atoms, with no surface and no hydrogen of their own. They're fully oxidised (In at +3, Sn at +4), so no cation dopes them, and they have no carriers. A learned potential cooled each from a melt, at 30 K/ps from 1,900 to 700 K, at no pressure. Its cations began mixed at random, and cells so small can't show whether they would separate. 6 more of this film's cells were dropped for beginning to crystallise. r²SCAN relaxed the cells to zero pressure, though a cube keeps a shear stress, mostly of 1 to 2 GPa, and aged them: it put a vacancy (neutral, and +2) or a proton at each O, or a hydride beside each metal atom, relaxed, undid that and relaxed again, and kept forms that were over 0.04 eV lower with no O–O or metal–metal bond. A wider search can still find lower ones. A sputtered or ALD film isn't made so, and its structure may differ.", "definitions": "The gap is from the highest filled level to the lowest empty one. The former is a localised tail state, so it isn't a Tauc gap. An edge's zero is the electrostatic potential within 0.5 Å of the O nuclei, less the free atom's, as a mean. It depends on the PAW datasets, so only changes between films in one method mean anything. Those aren't band offsets, since the zero moves with O's neighbours, as a core level does. The mass is the mean of three at the conduction band's minimum, with no carriers. The ions' part is harmonic and at fixed strain, and one soft mode can raise it greatly, so a film's is its cells' median. A metal atom is bonded to each O within 2.65 Å for In and 2.6 Å for Sn. The number of atoms that a state is spread over is the inverse of the sum of their shares' squares. Bragg strength is the mean of the three largest |⟨exp(ik·r)⟩|², and crystal-like atoms are counted by Steinhardt's q₆, each for the more ordered of the cations and the anions. A cell that passed 0.35 or 25% was dropped.", "known_errors": "The following tests are of the same methods in amorphous In–Ga–Zn oxides, and not in this film. In one cell of InGaZnO₄, Γ alone gave gaps within 0.05 eV (1.1%) of this mesh's in r²SCAN, TASK, HSE06, PBE0, DD-RSH-CAM and G₀W₀, and finer meshes raised r²SCAN's ε∞ by 0.4%. G₀W₀'s gap there, at Γ, was 21% wider from HSE06 than from r²SCAN. Before any ageing, eight cells of InGaZnO₄ that were three times as large had mean gaps at Γ 11 ± 4% narrower in r²SCAN and 7 ± 2% in HSE06 than eight of 168 atoms (with standard errors). So the gap isn't converged in size, probably since a larger cell holds a deeper tail state. In r²SCAN those cells were 1.3 ± 0.8% denser, and their mean bonds 0.1 to 0.2% longer. For ten cells drawn at random across the films, r²SCAN in VASP (at 600 eV, with its own PAW datasets) gave gaps at Γ 1.2 to 2.7% narrower than our DFT code's, and pressures of 0.8 to 1.1 GPa, which our DFT code's stiffnesses turn into 0.8 to 1.2% more volume. With harder datasets, at 750 eV and Γ alone, one of them had −0.6 GPa.", "lab_check": "Measured amorphous oxides with Sn, Si or Mg were compared with the nearest of our films, or with a mean of two. Films with W, Al, Hf or any other added cation weren't checked, nor were any masses, edges or permittivities. Four densities, of In–Si and In–Sn oxides, were 7.2% off in r²SCAN (root mean square), and their changes by 60% of the measured ones, which misses our bars of 5 and 50%. In–Si's three were 5 to 9% too high and In–Sn's 4% too low, but they were measured in different ways. With no bar set, ours were 16 and 21% denser than an ALD Sn–Zn oxide and SnO₂ from solution. The peaks of nine In–O, Sn–O and Zn–O bond lengths were 0.8% off (root mean square), within our bar of 2%. Against six measured gaps of oxides with Sn or Mg, HSE06's were 17 to 45% too narrow (31% on average), which misses our bar of 15%, r²SCAN's 63% and TASK's 36%, while DD-RSH-CAM's were on average 18% too wide. HISS's and DD-PBE0's were 12 and 15% off, either way (root mean squares). No method gave the changes from film to film better than guessing none, though the papers' ways of reading a gap differ by about as much as their films do. A measured gap is an extrapolated onset, which leaves out the tail states that set these.", "cell": 6, "structure_in_r²SCAN": {"cube's_side_Å": 12.6427, "positions_Å": ["In 10.626 1.937 9.168", "In 8.897 10.326 9.745", "In 11.773 1.617 3.121", "In 9.141 12.413 6.805", "In 2.520 11.515 5.733", "In 3.098 0.999 8.250", "In 5.630 10.149 4.097", "In 12.298 5.199 7.831", "In 10.476 12.287 12.142", "In 12.128 11.534 8.238", "In 4.457 3.757 8.004", "In 7.135 5.008 1.557", "In 2.170 8.996 3.400", "In 1.913 2.019 1.108", "In 11.788 10.901 4.356", "In 8.565 8.910 3.271", "In 7.377 0.418 10.370", "In 7.339 2.229 7.674", "In 5.637 1.008 5.390", "In 0.251 1.229 6.637", "In 9.515 7.373 9.851", "In 4.677 3.205 2.162", "In 3.591 0.056 2.934", "In 9.602 5.767 4.243", "In 7.365 7.721 12.506", "In 8.695 5.507 7.423", "In 2.382 3.572 10.719", "In 2.301 6.513 9.447", "In 10.245 9.075 6.601", "In 8.886 12.062 3.252", "In 2.812 10.489 9.522", "In 4.335 8.188 7.084", "In 1.381 7.647 0.449", "In 0.928 4.814 2.411", "In 2.504 5.843 5.508", "In 5.649 11.145 7.636", "In 8.769 2.004 1.019", "In 5.155 7.049 3.176", "In 8.898 4.411 11.249", "In 3.947 0.133 12.107", "In 5.819 4.885 5.444", "In 0.760 11.255 1.564", "In 7.331 8.079 6.113", "In 0.929 8.473 6.653", "In 12.086 5.718 10.933", "In 5.773 2.920 11.320", "In 12.136 7.613 3.508", "In 11.715 3.059 12.496", "In 0.929 0.325 10.772", "In 6.743 11.426 0.837", "In 2.611 2.670 4.693", "In 10.614 9.418 0.987", "In 4.615 5.971 12.233", "In 5.772 9.433 10.477", "Sn 4.058 9.533 0.641", "Sn 12.513 8.831 9.830", "Sn 10.577 5.852 1.130", "Sn 8.132 2.346 4.131", "Sn 10.438 3.154 6.183", "Sn 6.034 6.132 9.176", "O 6.038 0.103 11.962", "O 7.543 5.638 12.221", "O 2.046 9.627 1.100", "O 1.286 6.371 7.212", "O 11.803 10.837 0.144", "O 10.735 1.376 0.473", "O 8.853 6.005 2.248", "O 7.915 8.635 10.561", "O 1.372 7.513 4.735", "O 6.814 11.047 9.420", "O 2.786 5.542 11.289", "O 2.244 11.126 3.608", "O 4.553 11.373 1.378", "O 11.931 2.273 5.091", "O 10.095 7.706 4.142", "O 0.391 11.647 6.134", "O 4.554 11.901 4.719", "O 1.849 1.341 3.169", "O 3.815 2.243 11.468", "O 6.318 4.699 7.601", "O 5.700 9.636 6.146", "O 9.476 3.789 4.494", "O 5.564 4.963 3.306", "O 4.883 1.788 7.234", "O 11.902 3.095 7.675", "O 8.494 12.504 1.154", "O 0.848 4.914 9.615", "O 2.745 9.373 6.166", "O 5.909 6.815 1.237", "O 7.185 10.653 2.829", "O 1.793 8.507 8.986", "O 4.444 6.809 5.271", "O 1.505 4.400 4.410", "O 10.776 3.586 10.548", "O 5.426 4.139 0.434", "O 2.284 1.156 6.108", "O 9.652 1.509 3.007", "O 8.139 5.713 9.500", "O 7.881 2.535 11.742", "O 7.776 5.997 5.568", "O 12.096 9.370 7.933", "O 8.567 9.565 5.470", "O 2.963 12.558 10.208", "O 8.715 8.658 1.095", "O 8.759 11.688 11.247", "O 0.135 9.554 2.923", "O 2.728 2.999 8.755", "O 6.321 7.598 7.845", "O 9.835 10.754 7.955", "O 6.947 12.618 6.859", "O 4.458 2.012 3.907", "O 0.969 0.540 8.556", "O 9.855 3.984 0.609", "O 0.940 2.370 11.698", "O 4.231 8.940 2.844", "O 11.070 0.566 7.530", "O 6.711 8.162 4.001", "O 0.668 10.756 9.970", "O 0.029 2.920 1.803", "O 10.156 6.261 11.662", "O 11.490 0.362 10.404", "O 9.013 1.705 5.954", "O 10.060 11.876 5.017", "O 11.598 7.635 1.224", "O 12.149 12.297 2.831", "O 4.545 9.524 8.769", "O 1.720 12.632 0.205", "O 3.795 4.187 5.978", "O 3.497 7.668 0.185", "O 10.625 9.154 10.464", "O 6.742 2.959 5.519", "O 10.091 10.324 2.815", "O 12.410 5.120 0.269", "O 1.482 6.879 2.307", "O 0.566 7.563 11.228", "O 8.762 0.939 8.834", "O 9.167 7.624 7.674", "O 3.915 10.306 11.378", "O 6.104 9.518 0.021", "O 7.196 0.591 3.971", "O 6.270 1.970 9.494", "O 11.923 9.019 5.400", "O 2.715 3.914 1.674", "O 11.520 6.789 9.152", "O 4.022 6.349 8.298", "O 4.000 1.333 1.305", "O 10.693 5.252 6.386", "O 11.555 5.558 2.986", "O 9.116 3.504 7.827", "O 5.172 4.575 10.118", "O 5.613 7.282 10.816", "O 3.568 11.688 7.628", "O 7.348 3.016 2.307"], "greatest_shear_stress_from_being_held_cubic_GPa": 1.4}, "network_in_r²SCAN": {"percent_of_atoms_by_their_number_of_bonds": {"In": {"4": 4, "5": 28, "6": 63, "7": 6}, "Sn": {"6": 100}, "O": {"3": 30, "4": 70}}, "bonds'_quartiles_Å": {"In–O": [2.127, 2.174, 2.242], "Sn–O": [2.044, 2.066, 2.128]}, "percent_of_linked_polyhedra_that_share": {"a corner": 65, "an edge": 33, "a face": 2}, "radius_of_a_cell's_widest_void_to_the_nuclei_Å": 2.4, "Bragg_strength": 0.26, "percent_of_crystal-like_atoms": 13, "mean_Bader_charges_e": {"In": 1.94, "Sn": 2.53, "O": -1.29}}, "edge_states_in_HSE06": {"highest_filled": {"atoms_that_it_is_spread_over": 7, "percent_on": {"In": 5, "Sn": 0, "O": 95}}, "lowest_empty": {"atoms_that_it_is_spread_over": 143, "percent_on": {"In": 43, "Sn": 4, "O": 53}}}, "warnings_on_these_values": ["permittivities: soft_polar_mode", "DD-PBE0's ε∞: coarse_field_mesh"], "values": {"gap, in eV": {"r²SCAN": 0.89, "TASK": 1.76, "HSE06": 1.84, "HISS": 2.77, "DD-PBE0": 2.45, "DD-RSH-CAM": 3.15}, "valence edge against a reference at the O atoms, in eV": {"r²SCAN": -10.3, "TASK": -10.83, "HSE06": -11.02, "HISS": -12.06, "DD-PBE0": -11.37, "DD-RSH-CAM": -12.1}, "conduction edge against a reference at the O atoms, in eV": {"r²SCAN": -9.41, "TASK": -9.07, "HSE06": -9.18, "HISS": -9.29, "DD-PBE0": -8.92, "DD-RSH-CAM": -8.95}, "electron's effective mass, in m₀": {"r²SCAN": 0.187, "TASK": 0.235, "HSE06": 0.21}, "optical permittivity ε∞": {"r²SCAN": 4.57, "DD-PBE0": 4.12}, "ions' part of the static permittivity": {"r²SCAN": 13.6}, "density, in g/cm³": {"r²SCAN": 6.9}, "mean In–O bond, in Å": {"r²SCAN": 2.199}, "mean Sn–O bond, in Å": {"r²SCAN": 2.092}, "mean number of bonds of In": {"r²SCAN": 5.7}, "mean number of bonds of Sn": {"r²SCAN": 6.0}, "mean number of bonds of O": {"r²SCAN": 3.7}}, "ageing_in_r²SCAN": {"trials": 1359, "distinct_lower_forms_found,_summed_over_their_rounds": 23, "lower_forms_taken": 5, "each_cell's_fall_in_energy_eV": [1.38], "like_trials_afterwards_at_random_sites": 24, "falls_of_over_0.04_eV_in_those": []}, "note_on_the_runs": "A run of the ageing, or of its test, holds up to about 50 relaxations, of which only the longest gives the steps and atoms below. A figure in a warning there is one run's.", "run_times": ["anneals by molecular dynamics, and relaxations with a learned potential, and not DFT, 7 runs (153 atoms): 123 to 293 s each on one shared H100.", "r²SCAN relaxation of the atoms and the volume, in our DFT code, 5 runs (153 atoms): 31 to 133 s each on 16 vCPUs (AMD EPYC, Intel Xeon).", "rough r²SCAN relaxations that age the cell, in our DFT code, 455 runs (152 to 154 atoms): 157 to 3,330 s each on 8 vCPUs (AMD EPYC, Intel Xeon).", "r²SCAN relaxations of the ageing's lower forms, in our DFT code, 4 runs (153 atoms): 36 to 301 s each on 16 vCPUs (AMD EPYC, Intel Xeon).", "permittivities by perturbation theory, in r²SCAN and then DD-PBE0, in our DFT code (153 atoms): 76 s on one H100.", "single points in r²SCAN, TASK, HSE06, HISS, DD-PBE0, DD-RSH-CAM, with the search for lower states, in our DFT code (153 atoms): 3,621 s on 32 vCPUs (AMD EPYC).", "effective masses by perturbation theory, in r²SCAN, TASK and HSE06, in our DFT code (153 atoms): 25 s on one H100.", "r²SCAN relaxations that test the cell's ageing, in our DFT code (152 atoms): 3,744 s on 16 vCPUs (Intel Xeon)."]}